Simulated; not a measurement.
{"formula": "AgPbAsS3", "space_group": "P2_1/c", "property": "point defect", "of": {"defect": "S vacancy", "site": ["S", "4e", 0.2794, 0.0497, 0.1636]}, "method": {"name": "HSE06 supercell at one k-point, with the atoms held where r²SCAN left them after a search in PBEsol, and corrected for its size", "program": "VASP 6.6.1, with our DFT code for the band gap and the permittivities, and pydefect 0.10.1 for the correction", "known_error": "Seven anion vacancies' levels were 0.5 eV from measured ones on average."}, "notes": ["The remaining notes are on the crystal's structure and ground state.", "r²SCAN puts Cu's and Ag's filled d levels too high, so such a compound's gap is typically 0.6 to 1.1 eV too narrow, and can close.", "With spin–orbit coupling a gap in r²SCAN is usually too narrow, so it needn't be nearer the real one than the gap without."], "caution": "Some of these results are doubtful; see the notes after them.", "values": {"host_band_gap_eV": 2.09, "stable_charges": null, "transition_levels": [{"charges": "+2/0", "above_valence_band_eV": 0.88, "below_conduction_band_eV": 1.2}, {"charges": "0/-2", "above_valence_band_eV": null, "below_conduction_band_eV": null}]}, "structure": {"cell": {"a": 6.045, "b": 12.667, "c": 7.417, "beta": 90.12}, "sites": [["Ag", "4e", 0.1931, 0.2367, 0.3909], ["Pb", "4e", 0.2581, 0.5877, 0.3393], ["As", "4e", 0.2729, 0.5937, 0.8488], ["S", "4e", 0.0958, 0.1277, 0.6556], ["S", "4e", 0.2794, 0.0497, 0.1636], ["S", "4e", 0.381, 0.7159, 0.6434]], "relaxed_in": "r²SCAN", "starting_structure": "a measured one from the Crystallography Open Database"}, "ground_state": {"method": "r²SCAN", "program": "our DFT code", "energy_above_hull_meV_per_atom": 0, "magnetic_order": "none"}, "notes_on_the_results": {"notes": ["Charges from +2 to −2 were calculated, in a supercell of 48 atoms whose images lie 9.6 Å apart. There, at one mean-value k-point, away from Γ, VASP relaxed eleven defect structures with PBEsol, and then, with r²SCAN, the best at each charge that the defect held. A relaxation stops, often at its first step in the second functional, once it is predicted to gain under 4 meV more in the first or 8 meV in the second, and that gain is counted. One that runs out of steps may have up to 50 meV left. The size correction (after Kumagai and Oba) uses a static permittivity of 19 to 32 by axis. Of three sites it is on the one that is lowest at a charge of +2, by 0.34 and 0.42 eV in PBEsol. Its other charges were started only there, and on another site its levels may differ.", "VASP then ran HSE06 on five of the defect's structures and on the perfect cell, with the atoms held. Those are the states that were stable in r²SCAN or might become so, and the hybrid hasn't tested any other charge. The valence-band top is the perfect cell's highest level, moved by r²SCAN's step from its k-point to the true top, and the gap of 2.1 eV is HSE06's by our DFT code. These values leave out spin–orbit coupling, which narrows the ground state's gap by 0.20 eV.", "The study in r²SCAN has these doubts. At a charge of −2, but for the move of the conduction-band bottom to HSE06's, electrons are bound hardly more deeply than in the perfect crystal, if at all, and may lie on the host. So that charge isn't counted. Whether a charge more negative than 0 is stable isn't known, since that turns on an energy that this method can't give. The hybrid ran only on its structures, so a level beside a charge of −2 isn't settled here either.", "As the Fermi level rises through the gap, the defect's charge seems to go from +2 to 0, then −2. (+2/0) lies 0.88 eV above the valence-band top and 1.20 eV below the conduction-band bottom. It takes more than one electron at once (negative U), and there the charge +1 lies 0.15 eV higher. (0/−2) isn't settled, and came out 1.75 eV above the valence-band top and 0.33 eV below the conduction-band bottom. It takes more than one electron at once (negative U), and there the charge −1 lies 0.18 eV higher.", "Counting from the valence-band top, the study from r²SCAN's energies, in the same gap, has (+2/0) at 0.81 eV; (0/−2) at 1.70 eV. Not all of that study's levels are settled.", "At a charge of +2, its nearest As (at first 2.28 Å away) moves about 0.6 Å outwards. At a charge of 0, its nearest As (at first 2.28 Å away) moves about 0.2 Å inwards. At a charge of −2, its nearest As (at first 2.28 Å away) moves about 0.5 Å inwards.", "The remaining notes are on the crystal's structure and ground state.", "The ground state's band edges weren't searched for again with spin–orbit coupling, so its gap with that may be too wide."]}, "run_times": {"this_property": ["Our DFT code, r²SCAN single point (24 atoms, 18 k-points): 18 s on 4 vCPUs (Intel Xeon).", "Our DFT code, HSE06 single point with band energies (24 atoms, 18 k-points, bands at 3 k-points): 1.7 min on 32 vCPUs (Intel Xeon).", "Our DFT code, r²SCAN single point with band energies (24 atoms, 32 k-points, bands at 4 k-points): 9 s on 16 vCPUs (Intel Xeon).", "Our DFT code, r²SCAN DFPT Γ-point phonons, permittivity and Born charges with their ground state (24 atoms, 36 k-points, further k-points of its own for the field's response): 3.0 min on 16 vCPUs (Intel Xeon).", "pydefect, finite-size charge corrections, 18 runs: 2 to 3 s each on 4 vCPUs, summing to 38 s.", "Its runs, timed or not, include those on the perfect crystal, and the semilocal search for the defect's structures."]}}